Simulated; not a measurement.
{"formula": "Hf2Pt2GaSb", "space_group": "I-42d", "property": "Seebeck coefficient against doping and temperature", "of": {"carriers": "holes"}, "method": {"name": "Boltzmann equation at a constant relaxation time, on r²SCAN's bands with spin–orbit coupling", "program": "The DFT code and BoltzTraP2 26.3.1", "known_error": "In our tests on 18 doped crystals with gaps under 1 eV in r²SCAN, it missed 76 measured coefficients by 24 μV/K in the median, and nine in ten by under 100."}, "notes": ["BoltzTraP2 interpolated the bands from 173 k-points that symmetry leaves distinct, and misses further points near the edges by about 3 meV.", "In an intermetallic compound of a transition metal, HSE06 can make the gap far too wide.", "Each mass is that of one parabolic band with as many holes and the same conductivity or Seebeck coefficient. Those are of the holes alone, and count the undoped crystal's own among them.", "The values without an axis are for grains of all orientations side by side.", "While one sign of carrier conducts, the coefficient depends on how the relaxation time changes with energy, and not on its length. The second set of values has scattering in proportion to the density of states, which in doped crystals missed measurements by more, nearly always falling short, and sometimes had the wrong sign.", "The highest power factor is sought among the dopings of 10¹⁷ to 10²¹ per cm³ that give the coefficient the carriers' own sign, and leave the Fermi level within 0.5 eV of the gap.", "Doping only moves the Fermi level in the static crystal's bands, which is crude at 10²¹ per cm³. Phonon drag and polarons are left out, and whether the crystal can be so doped or so heated isn't calculated.", "The remaining notes are on the crystal's structure and ground state.", "In an intermetallic compound, boride, carbide or silicide of a transition metal, the gap in r²SCAN can be too wide as well as too narrow.", "With spin–orbit coupling a gap in r²SCAN is usually too narrow, so it needn't be nearer the real one than the gap without."], "caution": "Some of these results are doubtful; see the notes after them.", "values": {"net_doping_per_cm3": [1e+18, 1e+19, 1e+20, 1e+21], "seebeck_coefficient_microvolt_per_K": {"300 K": [538, 341, 158, 44], "600 K": [630, 432, 240, 84], "900 K": [481, 483, 290, 116]}, "seebeck_coefficient_with_scattering_by_density_of_states_microvolt_per_K": {"300 K": [487, 291, 115, 11], "600 K": [573, 375, 184, 28], "900 K": [462, 422, 229, 52]}, "seebeck_coefficient_by_axis_microvolt_per_K": {"a": {"300 K": [538, 341, 159, 45], "600 K": [630, 433, 240, 85], "900 K": [472, 483, 291, 117]}, "c": {"300 K": [538, 341, 158, 43], "600 K": [629, 431, 238, 82], "900 K": [499, 481, 288, 114]}}, "conductivity_over_relaxation_time_1e18_per_ohm_m_s": {"300 K": [0.033, 0.33, 3.2, 26], "600 K": [0.03, 0.3, 3.0, 24], "900 K": [0.035, 0.26, 2.5, 20]}, "conductivity_over_relaxation_time_by_axis_1e18_per_ohm_m_s": {"a": {"300 K": [0.034, 0.34, 3.3, 27], "600 K": [0.031, 0.31, 3.0, 24], "900 K": [0.036, 0.27, 2.6, 21]}, "c": {"300 K": [0.032, 0.32, 3.1, 25], "600 K": [0.029, 0.29, 2.9, 23], "900 K": [0.033, 0.25, 2.4, 19]}}, "undoped_seebeck_coefficient_microvolt_per_K": {"600 K": 34, "900 K": -10}, "undoped_seebeck_coefficient_with_scattering_by_density_of_states_microvolt_per_K": {"600 K": 58, "900 K": 62}, "undoped_seebeck_coefficient_by_axis_microvolt_per_K": {"a": {"600 K": 16, "900 K": -32}, "c": {"600 K": 73, "900 K": 40}}, "undoped_conductivity_over_relaxation_time_1e18_per_ohm_m_s": {"600 K": 0.00048, "900 K": 0.023}, "undoped_conductivity_over_relaxation_time_by_axis_1e18_per_ohm_m_s": {"a": {"600 K": 0.0005, "900 K": 0.024}, "c": {"600 K": 0.00045, "900 K": 0.021}}, "undoped_carriers_of_each_sign_per_cm3": {"600 K": 8300000000000000.0, "900 K": 4.4e+17}, "fermi_level_below_the_valence_band_top_eV": {"300 K": [-0.1, -0.04, 0.04, 0.22], "600 K": [-0.25, -0.13, 0.0, 0.2], "900 K": [-0.42, -0.26, -0.07, 0.17]}, "conductivity_mass_in_electron_masses": {"300 K": [0.85, 0.85, 0.87, 1.1], "600 K": [0.93, 0.93, 0.95, 1.2], "900 K": [1.1, 1.1, 1.1, 1.4]}, "seebeck_mass_in_electron_masses": {"300 K": [1.4, 1.4, 1.4, 1.5], "600 K": [1.4, 1.4, 1.4, 1.5], "900 K": [1.5, 1.5, 1.5, 1.4]}, "highest_power_factor_over_relaxation_time_1e10_W_per_m_K2_s": {"300 K": 8.2, "600 K": 21, "900 K": 31}, "doping_at_that_power_factor_per_cm3": {"300 K": 1e+20, "600 K": 3e+20, "900 K": 5e+20}, "seebeck_coefficient_at_that_power_factor_microvolt_per_K": {"300 K": 138, "600 K": 148, "900 K": 166}, "gap_of_these_bands_eV": 1.0}, "structure": {"cell": {"a": 6.26, "c": 12.493}, "sites": [["Hf", "8c", 0, 0, 0.2443], ["Pt", "8d", 0.245, 0.25, 0.125], ["Ga", "4a", 0, 0, 0], ["Sb", "4b", 0, 0, 0.5]], "relaxed_in": "r²SCAN", "starting_structure": "a calculated one from the Open Quantum Materials Database"}, "ground_state": {"method": "r²SCAN", "program": "dft", "energy_above_hull_meV_per_atom": 0, "magnetic_order": "none"}, "notes_on_the_results": {"notes": ["The undoped crystal's own electrons and holes change the coefficient by 10 μV/K or more up to 10¹⁸ per cm³ at 900 K, and the second set's often at heavier doping and lower temperature too. Those values hang on the gap, and on giving electrons and holes the same relaxation time. HSE06 gives these bands a gap of 1.20 eV.", "The bands have a gap of 1.00 eV, against a gap of 1.11 eV without spin–orbit coupling.", "Within 0.3 eV of their top, the valence bands have maxima at Γ (one valley, shared by 2 bands).", "The undoped values hang on the gap, and the coefficient above all on the assumption that electrons and holes have the same relaxation time. At 900 K the two sets disagree even in its sign, so the bands alone don't settle it. At 600 K they hold only for a perfect crystal, since a real one's defects can outnumber so few carriers. At 300 K the gap is too wide for the sums to give them."]}, "run_times": {"this_property": ["r²SCAN+SOC single point with band energies, 3 runs (12 atoms, 36 k-points): from 39 s (bands at 20 k-points) to 1.9 min (bands at 86 k-points) on 16 vCPUs (Intel Xeon), summing to 4.1 min.", "BoltzTraP2, band interpolation and Boltzmann transport (12 atoms, 22 bands, 173 irreducible k-points): 6 s on 4 vCPUs (Intel Xeon).", "BoltzTraP2, band interpolation and search for valleys (12 atoms, 22 bands, 173 irreducible k-points): 2 s on 4 vCPUs (Intel Xeon).", "Together these used 66 vCPU-minutes."]}}